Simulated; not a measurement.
{"series": "dissociative adsorption, as the crystal changes (reaction: AlCl₃(g) → AlCl₂* + Cl*; face: (11-20); cover of the other sites: none; site: two bonded surface atoms)", "what_changes": "the crystal", "about": "These values are gathered from the members' own records, and the series may have further members that aren't given here. A pair of members is compared in the methods that have both. The methods disagree on it if two put it in opposite orders, each by more than any stated margin, and it's otherwise too close to tell if one is within that margin. Signs are counted likewise. A percentage is null where the mean size is within the margin. Agreement between methods doesn't show that they're right.", "quantities": [{"quantity": "the adsorption energy, in eV", "methods_and_checks": ["Plane-wave PAW DFT on slabs in VASP 6.6.1, with no zero-point terms. A learned potential proposed the structures, r²SCAN+rVV10 converged them, and any other method is a single point on those. This sort of step missed our check against measurements. Against 3 measured activation energies of hydrides' and HCl's sticking on Si(001) and Ge(001), with zero-point terms added and the lowest of our mechanisms for each, r²SCAN+rVV10 was off by 0.33 eV on average (98% of their mean size), and too low in each. On the same structures the error was 0.26 eV (77%) in HSE06-D3(BJ), 0.21 eV (62%) in rev-vdW-DF2, 0.19 eV (57%) in RPBE. An apparent activation energy of sticking is only a rough measure of the saddle's energy from the gas. These checks, and any counts of repeated searches, are from calculations in our DFT code, another code. On our DFT code's structures for 81 cases, VASP's barriers and energies differed from that code's by a mean 0.016 eV in r²SCAN+rVV10 (1.4% of their mean size), by 0.009 eV or less in HSE06-D3(BJ) and RPBE (under 1%), and by 0.031 eV in rev-vdW-DF2 (3%). In the 38 quickest of 64 cases that were repeated whole, r²SCAN+rVV10's values differed by a median 0.013 eV (1%). But three of those searches ended with another path or site, and had values up to fourfold, or 1.5 eV, apart. RPBE has no dispersion term, so can put a state that dispersion binds, as it does a large adsorbed molecule, far too high. The methods' agreement is therefore also counted without it."], "members": [{"member": "AlN, at two bonded surface atoms (bare Al and bare N)", "r²SCAN+rVV10": -3.87, "HSE06-D3(BJ)": -4.1, "rev-vdW-DF2": -3.56, "RPBE": -2.36}, {"member": "GaN, at two bonded surface atoms (bare Ga and bare N)", "r²SCAN+rVV10": -3.52, "HSE06-D3(BJ)": -3.69, "rev-vdW-DF2": -3.11, "RPBE": -1.88}], "agreement": {"margin": 0.03, "all methods but RPBE": {"on_each_member's_sign": {"agree": 2, "disagree": 0}, "on_each_pair's_order": {"agree": 1, "disagree": 0}}, "all methods": {"on_each_member's_sign": {"agree": 2, "disagree": 0}, "on_each_pair's_order": {"agree": 1, "disagree": 0}}, "HSE06-D3(BJ) against r²SCAN+rVV10": {"on_each_member's_sign": {"agree": 2, "disagree": 0}, "on_each_pair's_order": {"agree": 1, "disagree": 0}, "mean_difference": -0.2, "mean_absolute_difference_as_percent_of_the_mean_size": 5.4, "mean_absolute_difference_in_changes_between_members_as_percent_of_their_mean_size": 17.1}, "rev-vdW-DF2 against r²SCAN+rVV10": {"on_each_member's_sign": {"agree": 2, "disagree": 0}, "on_each_pair's_order": {"agree": 1, "disagree": 0}, "mean_difference": 0.36, "mean_absolute_difference_as_percent_of_the_mean_size": 9.7, "mean_absolute_difference_in_changes_between_members_as_percent_of_their_mean_size": 28.6}, "RPBE against r²SCAN+rVV10": {"on_each_member's_sign": {"agree": 2, "disagree": 0}, "on_each_pair's_order": {"agree": 1, "disagree": 0}, "mean_difference": 1.58, "mean_absolute_difference_as_percent_of_the_mean_size": 42.6, "mean_absolute_difference_in_changes_between_members_as_percent_of_their_mean_size": 37.1}}}, {"quantity": "the reaction energy, in eV", "methods_and_checks": ["Plane-wave PAW DFT on slabs in VASP 6.6.1, with no zero-point terms. A learned potential proposed the structures, r²SCAN+rVV10 converged them, and any other method is a single point on those. This sort of step missed our check against measurements. Against 3 measured activation energies of hydrides' and HCl's sticking on Si(001) and Ge(001), with zero-point terms added and the lowest of our mechanisms for each, r²SCAN+rVV10 was off by 0.33 eV on average (98% of their mean size), and too low in each. On the same structures the error was 0.26 eV (77%) in HSE06-D3(BJ), 0.21 eV (62%) in rev-vdW-DF2, 0.19 eV (57%) in RPBE. An apparent activation energy of sticking is only a rough measure of the saddle's energy from the gas. These checks, and any counts of repeated searches, are from calculations in our DFT code, another code. On our DFT code's structures for 81 cases, VASP's barriers and energies differed from that code's by a mean 0.016 eV in r²SCAN+rVV10 (1.4% of their mean size), by 0.009 eV or less in HSE06-D3(BJ) and RPBE (under 1%), and by 0.031 eV in rev-vdW-DF2 (3%). In the 38 quickest of 64 cases that were repeated whole, r²SCAN+rVV10's values differed by a median 0.013 eV (1%). But three of those searches ended with another path or site, and had values up to fourfold, or 1.5 eV, apart. RPBE has no dispersion term, so can put a state that dispersion binds, as it does a large adsorbed molecule, far too high. The methods' agreement is therefore also counted without it."], "members": [{"member": "AlN, at two bonded surface atoms (bare Al and bare N)", "r²SCAN+rVV10": -2.57, "HSE06-D3(BJ)": -2.93, "rev-vdW-DF2": -2.37, "RPBE": -1.1}, {"member": "GaN, at two bonded surface atoms (bare Ga and bare N)", "r²SCAN+rVV10": -2.05, "HSE06-D3(BJ)": -2.24, "rev-vdW-DF2": -1.75, "RPBE": -0.46}], "agreement": {"margin": 0.03, "all methods but RPBE": {"on_each_member's_sign": {"agree": 2, "disagree": 0}, "on_each_pair's_order": {"agree": 1, "disagree": 0}}, "all methods": {"on_each_member's_sign": {"agree": 2, "disagree": 0}, "on_each_pair's_order": {"agree": 1, "disagree": 0}}, "HSE06-D3(BJ) against r²SCAN+rVV10": {"on_each_member's_sign": {"agree": 2, "disagree": 0}, "on_each_pair's_order": {"agree": 1, "disagree": 0}, "mean_difference": -0.275, "mean_absolute_difference_as_percent_of_the_mean_size": 11.9, "mean_absolute_difference_in_changes_between_members_as_percent_of_their_mean_size": 32.7}, "rev-vdW-DF2 against r²SCAN+rVV10": {"on_each_member's_sign": {"agree": 2, "disagree": 0}, "on_each_pair's_order": {"agree": 1, "disagree": 0}, "mean_difference": 0.25, "mean_absolute_difference_as_percent_of_the_mean_size": 10.8, "mean_absolute_difference_in_changes_between_members_as_percent_of_their_mean_size": 19.2}, "RPBE against r²SCAN+rVV10": {"on_each_member's_sign": {"agree": 2, "disagree": 0}, "on_each_pair's_order": {"agree": 1, "disagree": 0}, "mean_difference": 1.53, "mean_absolute_difference_as_percent_of_the_mean_size": 66.2, "mean_absolute_difference_in_changes_between_members_as_percent_of_their_mean_size": 23.1}}}]}